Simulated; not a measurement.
{"material": "amorphous Sc₀.₈B₀.₂O₁.₅ on 4H-SiC", "family": "amorphous insulators on GaN and silicon carbide", "design": {"channel": "4H-SiC", "host": "Sc", "guest": "B", "share": 0.2, "nitrogen": 0}, "what": "one cell of amorphous Sc₀.₈B₀.₂O₁.₅", "formula": "Sc35B9O66", "method": "Quenched from the melt with the learned potential PET-MAD, which also gave the vibrations, and relaxed with its cell in r²SCAN (our DFT code). The gap with vibrations is from one snapshot, so its difference from the gap at rest is noisy. A gap is at Γ. It passes over one filled level for every 20 anions, and up to as many empty ones that are spread over fewer than ten atoms. The number of empty levels that are passed over is 0 in r²SCAN, 0 in HSE06, and in dielectric-dependent PBE0 0 at rest and 1 in the snapshot. So those four gaps may not all end on the same level. With no empty level passed over in each, and the same filled ones, the gaps would be 4.44, 5.69, 6.57 and 6.15 eV. Our DFT code is version 0.2.0, and VASP is version 6.6.1, in our patched build r10. PET-MAD gives forces in two ways, as the gradient of its energy and by a quicker direct prediction, which needn't agree with it. This cell was quenched with the gradient, and the glasses in the method's own check against measurements with the direct forces. The optical permittivity is from r²SCAN in VASP.", "check_against_measurements": {"summary": "Barriers for holes were compared with 18 photoemission values from three groups, mostly of simple oxides on GaN. A change of insulator within one group's values was 0.63 eV off, against 1.03 eV for predicting no change, but among the metal oxides alone it was hardly better than predicting no change. Barriers for electrons failed the same check (1.6 eV off, no better than no change), and oxynitrides, the interface's own dipole and the other properties are unchecked.", "properties": {"barrier for holes": {"bar": "missed, with an error in a change of 0.63 eV, where 0.5 was allowed and predicting no change gives 1.03", "least_change_taken_as_resolved": "0.65 eV"}}, "failed": {"barrier for electrons": "an error in a change of 1.63 eV, against a bar of 0.50 and 1.60 for predicting no change"}}, "known_limit": "Against 12 measured cases on GaN and SiC, ten of this method's conduction edges were within about 0.8 eV, as often high as low. MgO's was about 3 eV too low, and that of an oxide of Al and Ti 1.5 eV too high. So a change in the barrier for electrons between insulators was no better than predicting none.", "caveats": ["By our own rule, a cell is partly crystallised if its cations' strongest Bragg peak is over half a perfect crystal's. Glassy ones have 0.15 to 0.4 of it, and some lie between.", "The hybrid's gaps of these glasses can miss those of real films by about 2 eV either way. Silica's is 9.9 eV against a measured 8.9 (Afanas'ev and Stesmans, 2000), and MgO's barriers on GaN are 2.3 eV for holes and 0.1 for electrons, against a measured 1.2 and 2.8 (Supardan and colleagues, 2019)."], "quench_ps": 14.4, "partly_crystallised": false, "density_g_cm3": 3.397, "optical_permittivity_zz": 3.83, "gap_ev": {"r2scan": 4.436, "hse06": 5.686, "dielectric_dependent_pbe0": 6.573, "dielectric_dependent_pbe0_with_vibrations": 6.376}, "cations": {"B": {"anions_around": 3.0, "median_bond_angstrom": 1.371}, "Sc": {"anions_around": 5.914, "median_bond_angstrom": 2.101}}, "largest_force_left_ev_angstrom": 0.043, "structure_from_learned_potential": {"lattice_angstrom": [[11.002, 0.0, 0.0], [0.0, 11.002, 0.0], [0.0, 0.0, 11.002]], "sites_fractional": [["B", 0.6904, 0.0341, 0.0474], ["O", 0.8098, 0.4954, 0.4174], ["O", 0.1297, 0.1014, 0.3519], ["Sc", 0.7374, 0.7246, 0.9545], ["O", 0.3575, 0.4738, 0.176], ["Sc", 0.4207, 0.7817, 0.9289], ["O", 0.1635, 0.565, 0.8669], ["O", 0.9598, 0.098, 0.5681], ["Sc", 0.6701, 0.5929, 0.344], ["O", 0.0934, 0.6433, 0.0947], ["O", 0.4858, 0.1606, 0.9596], ["O", 0.7843, 0.7321, 0.3197], ["O", 0.0906, 0.7284, 0.662], ["Sc", 0.2032, 0.4695, 0.4315], ["O", 0.0099, 0.3641, 0.7366], ["Sc", 0.5876, 0.6555, 0.692], ["Sc", 0.7334, 0.4283, 0.0779], ["Sc", 0.079, 0.7239, 0.4598], ["Sc", 0.8205, 0.1453, 0.2453], ["O", 0.6148, 0.0356, 0.1448], ["Sc", 0.8967, 0.7307, 0.6958], ["O", 0.3883, 0.9439, 0.019], ["O", 0.9779, 0.1369, 0.9241], ["Sc", 0.2461, 0.5006, 0.029], ["O", 0.061, 0.7973, 0.2888], ["Sc", 0.4543, 0.368, 0.2824], ["O", 0.5137, 0.0604, 0.7677], ["Sc", 0.0061, 0.1621, 0.738], ["O", 0.8347, 0.8759, 0.823], ["Sc", 0.1794, 0.7963, 0.1504], ["O", 0.1169, 0.3208, 0.3521], ["O", 0.8102, 0.0079, 0.0728], ["Sc", 0.4977, 0.5887, 0.1173], ["Sc", 0.4783, 0.4359, 0.8486], ["Sc", 0.9479, 0.6658, 0.217], ["O", 0.2889, 0.0405, 0.6086], ["B", 0.0893, 0.2087, 0.3041], ["B", 0.485, 0.1633, 0.4133], ["O", 0.8541, 0.5481, 0.6256], ["O", 0.0833, 0.9836, 0.79], ["O", 0.6232, 0.4897, 0.7499], ["O", 0.6573, 0.0386, 0.9238], ["B", 0.115, 0.3614, 0.6709], ["O", 0.8591, 0.7718, 0.0865], ["O", 0.7912, 0.2592, 0.115], ["Sc", 0.7469, 0.8684, 0.1984], ["B", 0.8007, 0.4774, 0.5392], ["O", 0.5849, 0.7835, 0.834], ["O", 0.5897, 0.3485, 0.9686], ["O", 0.6061, 0.4657, 0.2267], ["B", 0.5132, 0.9254, 0.4403], ["B", 0.5304, 0.2592, 0.0266], ["O", 0.3379, 0.9482, 0.2601], ["Sc", 0.8206, 0.4022, 0.759], ["O", 0.6005, 0.8973, 0.3557], ["O", 0.4431, 0.8407, 0.494], ["Sc", 0.9625, 0.2759, 0.0331], ["O", 0.4411, 0.3316, 0.6958], ["O", 0.5027, 0.2522, 0.1445], ["O", 0.9282, 0.8268, 0.5212], ["O", 0.1576, 0.8967, 0.4847], ["Sc", 0.405, 0.0876, 0.1442], ["Sc", 0.938, 0.4007, 0.3196], ["O", 0.2614, 0.1686, 0.0682], ["O", 0.5615, 0.2531, 0.4466], ["O", 0.7133, 0.011, 0.579], ["Sc", 0.4693, 0.8312, 0.2109], ["O", 0.163, 0.4625, 0.6131], ["Sc", 0.1868, 0.8992, 0.6724], ["Sc", 0.3415, 0.179, 0.7023], ["O", 0.7379, 0.3741, 0.5788], ["O", 0.7165, 0.776, 0.6322], ["O", 0.0422, 0.5554, 0.3679], ["O", 0.4079, 0.6248, 0.6673], ["O", 0.002, 0.2084, 0.2125], ["Sc", 0.7911, 0.1783, 0.5559], ["O", 0.8784, 0.4987, 0.1763], ["Sc", 0.2301, 0.9886, 0.9299], ["B", 0.5478, 0.0867, 0.8798], ["O", 0.169, 0.251, 0.6574], ["Sc", 0.5442, 0.4028, 0.568], ["O", 0.2879, 0.8386, 0.8187], ["Sc", 0.0018, 0.5453, 0.9535], ["O", 0.3514, 0.7268, 0.1102], ["O", 0.3892, 0.183, 0.3353], ["O", 0.8248, 0.2184, 0.73], ["O", 0.6562, 0.578, 0.0122], ["Sc", 0.7583, 0.8652, 0.4728], ["O", 0.3941, 0.4501, 0.4413], ["O", 0.5933, 0.5812, 0.5121], ["Sc", 0.4202, 0.6521, 0.4708], ["O", 0.4999, 0.6711, 0.2983], ["O", 0.8631, 0.4083, 0.9383], ["O", 0.2574, 0.1605, 0.8601], ["O", 0.0922, 0.4006, 0.0337], ["Sc", 0.0008, 0.9852, 0.4353], ["O", 0.8427, 0.2476, 0.3877], ["O", 0.1058, 0.9137, 0.0354], ["B", 0.2811, 0.2317, 0.9618], ["O", 0.4145, 0.5823, 0.941], ["O", 0.3266, 0.3467, 0.9462], ["Sc", 0.2829, 0.018, 0.4252], ["O", 0.8744, 0.639, 0.8533], ["O", 0.4844, 0.0475, 0.4642], ["O", 0.6052, 0.7902, 0.097], ["Sc", 0.9509, 0.9585, 0.9437], ["O", 0.2425, 0.6451, 0.4714], ["Sc", 0.2244, 0.6132, 0.7093], ["Sc", 0.6782, 0.9324, 0.7409], ["O", 0.8411, 0.9796, 0.3339]]}, "structure_after_r2scan": {"lattice_angstrom": [[10.8, 0.055, 0.096], [0.055, 11.218, 0.015], [0.096, 0.015, 11.003]], "sites_fractional": [["B", 0.6932, 0.0364, 0.0491], ["O", 0.8217, 0.499, 0.4285], ["O", 0.1303, 0.1039, 0.3511], ["Sc", 0.737, 0.7298, 0.9625], ["O", 0.3387, 0.474, 0.1917], ["Sc", 0.4222, 0.7806, 0.929], ["O", 0.1685, 0.5467, 0.852], ["O", 0.9539, 0.104, 0.5658], ["Sc", 0.6857, 0.585, 0.3343], ["O", 0.0965, 0.6386, 0.0792], ["O", 0.4931, 0.1688, 0.9549], ["O", 0.7933, 0.7315, 0.3194], ["O", 0.0936, 0.7285, 0.6607], ["Sc", 0.2031, 0.471, 0.4183], ["O", 0.0009, 0.3621, 0.7319], ["Sc", 0.5991, 0.647, 0.6918], ["Sc", 0.727, 0.4312, 0.0792], ["Sc", 0.0841, 0.7284, 0.4539], ["Sc", 0.8148, 0.1469, 0.2446], ["O", 0.6182, 0.053, 0.1478], ["Sc", 0.898, 0.7349, 0.6977], ["O", 0.3938, 0.9456, 0.0147], ["O", 0.9771, 0.1388, 0.9193], ["Sc", 0.2371, 0.4953, 0.0323], ["O", 0.07, 0.7892, 0.2803], ["Sc", 0.4471, 0.3633, 0.2849], ["O", 0.5167, 0.0612, 0.7685], ["Sc", 0.0017, 0.1628, 0.7331], ["O", 0.8366, 0.8774, 0.8193], ["Sc", 0.1779, 0.7914, 0.1346], ["O", 0.1156, 0.3194, 0.3506], ["O", 0.8156, 0.0114, 0.073], ["Sc", 0.4848, 0.5815, 0.1268], ["Sc", 0.4637, 0.4383, 0.8493], ["Sc", 0.9523, 0.6607, 0.2133], ["O", 0.289, 0.04, 0.6076], ["B", 0.0885, 0.2091, 0.3027], ["B", 0.4908, 0.1578, 0.4307], ["O", 0.838, 0.553, 0.639], ["O", 0.0851, 0.986, 0.7846], ["O", 0.6192, 0.4829, 0.7569], ["O", 0.6584, 0.0339, 0.9263], ["B", 0.1079, 0.3588, 0.6631], ["O", 0.8694, 0.7741, 0.086], ["O", 0.7889, 0.265, 0.1169], ["Sc", 0.7627, 0.8707, 0.2003], ["B", 0.7983, 0.4818, 0.5482], ["O", 0.5874, 0.775, 0.8351], ["O", 0.5799, 0.3608, 0.9745], ["O", 0.5974, 0.4568, 0.2322], ["B", 0.5138, 0.9203, 0.438], ["B", 0.5246, 0.2662, 0.0264], ["O", 0.3544, 0.9577, 0.261], ["Sc", 0.8068, 0.3936, 0.7616], ["O", 0.6059, 0.8931, 0.3545], ["O", 0.4393, 0.8364, 0.4868], ["Sc", 0.9587, 0.2738, 0.0305], ["O", 0.4302, 0.3366, 0.6981], ["O", 0.4894, 0.2548, 0.1429], ["O", 0.9324, 0.8289, 0.5199], ["O", 0.1611, 0.8968, 0.4802], ["Sc", 0.4113, 0.0841, 0.1392], ["Sc", 0.9343, 0.3981, 0.3204], ["O", 0.2602, 0.1611, 0.0642], ["O", 0.5695, 0.237, 0.4795], ["O", 0.7152, 0.0067, 0.5799], ["Sc", 0.4793, 0.8314, 0.2128], ["O", 0.1529, 0.4563, 0.5999], ["Sc", 0.1926, 0.8963, 0.6712], ["Sc", 0.3408, 0.1805, 0.6958], ["O", 0.7377, 0.3765, 0.5805], ["O", 0.7162, 0.7776, 0.6314], ["O", 0.0487, 0.5562, 0.3558], ["O", 0.4141, 0.6181, 0.6675], ["O", 0.0009, 0.2093, 0.2113], ["Sc", 0.777, 0.1797, 0.5559], ["O", 0.8546, 0.506, 0.1948], ["Sc", 0.2357, 0.9937, 0.925], ["B", 0.5525, 0.0889, 0.8795], ["O", 0.1658, 0.2507, 0.6541], ["Sc", 0.5403, 0.4035, 0.5707], ["O", 0.2934, 0.844, 0.8193], ["Sc", 0.0027, 0.5404, 0.9348], ["O", 0.3586, 0.7323, 0.1141], ["O", 0.3959, 0.1888, 0.3554], ["O", 0.8122, 0.2156, 0.7314], ["O", 0.6523, 0.5901, 0.0335], ["Sc", 0.7595, 0.8634, 0.473], ["O", 0.3996, 0.4489, 0.4441], ["O", 0.6011, 0.5783, 0.5093], ["Sc", 0.4285, 0.6492, 0.4688], ["O", 0.5107, 0.6696, 0.2951], ["O", 0.8582, 0.4115, 0.9384], ["O", 0.2603, 0.164, 0.8564], ["O", 0.0812, 0.403, 0.0385], ["Sc", 0.0005, 0.9906, 0.4395], ["O", 0.8333, 0.2494, 0.3853], ["O", 0.1082, 0.9161, 0.0284], ["B", 0.28, 0.2288, 0.9616], ["O", 0.4054, 0.579, 0.951], ["O", 0.3216, 0.3434, 0.9535], ["Sc", 0.2858, 0.0201, 0.4234], ["O", 0.8749, 0.6466, 0.8564], ["O", 0.489, 0.0389, 0.4659], ["O", 0.6197, 0.8165, 0.0957], ["Sc", 0.9531, 0.9616, 0.9373], ["O", 0.2451, 0.6392, 0.4782], ["Sc", 0.2235, 0.6015, 0.691], ["Sc", 0.6757, 0.9295, 0.7406], ["O", 0.8451, 0.9836, 0.3339]]}, "run_times": ["r²SCAN and HSE06 on the channel's crystal in our DFT code (8 atoms): 8 s on 16 vCPUs (Intel Xeon).", "melt and quench of the insulator on the channel with PET-MAD, 10 runs (280 atoms): 692 to 1,556 s each on 16 vCPUs (AMD EPYC, Intel Xeon).", "r²SCAN relaxation of the stack in our DFT code, 10 runs (376 atoms): 175 to 470 s each on 16 vCPUs (Intel Xeon).", "melt, quench and vibrations of the glass with PET-MAD, on its energy's gradient, 6 runs (110 atoms): 3,380 to 3,686 s each on 4 vCPUs (AMD EPYC).", "r²SCAN relaxation of the glass in our DFT code, 6 runs (110 atoms): 105 to 406 s each on 16 vCPUs (AMD EPYC, Intel Xeon).", "levels of the glass in our DFT code, once with HSE06 and twice with dielectric-dependent PBE0, 6 runs (110 atoms): 232 to 527 s each on 16 vCPUs (AMD EPYC, Intel Xeon)."]}